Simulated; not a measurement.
{"formula": "LuZnSn2", "space_group": "P4/nmm", "property": "Mössbauer parameters", "of": {"nucleus": "119Sn"}, "method": {"name": "r²SCAN", "program": "dft", "known_error": "In our tests its isomer shifts missed 27 measured ones by 0.12 mm/s on average, and its splittings were typically a quarter off, and too large for tin(II)."}, "notes": ["The parameters are for atoms at rest. Velocities are for the γ ray of 23.87 keV. The splitting has the sign of eQVzz, for the excited level's tabulated quadrupole moment Q of −132 mb (Stone, IAEA, INDC(NDS)-0833, 2021). A site's number counts its element's sites in the structure's order.", "The isomer shift is against CaSnO₃ or SnO₂, from the density at the nucleus by a straight line that is fitted to the measured shifts of 27 sites. How well it ranks similar crystals hasn't been tested.", "Spin–orbit coupling is left out, which can move the gradients at and beside Lu and Sn. In our tests it moved some heavy elements' by next to nothing, and Bi's in Bi₂Se₃ by over half.", "The remaining notes are on the crystal's structure and ground state.", "r²SCAN puts grey tin, the reference for Sn, about 0.1 eV per atom too far below white tin, the metal (against the real difference in Mehl et al., arXiv:2010.07168). So a metal's formation energy can be about 0.1 eV too high for each Sn atom, as our fit to measured intermetallics also finds, with a wide scatter. That changes its energy above the hull only where elemental Sn is a competing phase."], "structure": {"origin_choice": 2, "cell": {"a": 4.287, "c": 9.691}, "sites": [["Lu", "2c", 0.25, 0.25, 0.25], ["Zn", "2a", 0.75, 0.25, 0], ["Sn", "2b", 0.75, 0.25, 0.5], ["Sn", "2c", 0.25, 0.25, 0.8156]], "relaxed_in": "r²SCAN", "starting_structure": "a calculated one from the Materials Project"}, "values": {"sites": {"Sn1": {"isomer_shift_mm_per_s": 2.14, "quadrupole_splitting_mm_per_s": 1.22, "Vzz_1e21_V_per_m2": -14.7, "asymmetry": 0, "Vzz_axis": "along c"}, "Sn2": {"isomer_shift_mm_per_s": 2.09, "quadrupole_splitting_mm_per_s": -1.48, "Vzz_1e21_V_per_m2": 17.8, "asymmetry": 0, "Vzz_axis": "along c"}}, "mean_isomer_shift_mm_per_s": 2.11}, "ground_state": {"method": "r²SCAN", "program": "dft", "energy_above_hull_meV_per_atom": 33, "magnetic_order": "none"}, "notes_on_the_results": {"notes": ["By Löwdin's projections, Sn1's valence shell holds 1.40 s and 2.68 p electrons, of which the p orbital along the axis of Vzz holds 1.05 electrons, and the two across it 0.82 each on average; Sn2's valence shell holds 1.47 s and 3.26 p electrons, of which the p orbital along the axis of Vzz holds 0.98 electrons, and the two across it 1.14 each on average. These counts move charge from anions to cations, so they compare only between sites with like neighbours, and to about 0.03 electron. In our tests such counts followed large changes of a gradient, but not always those of about 10%. In a few test crystals an s electron was worth about +3.6 mm/s of shift, and a p electron −0.4."]}, "run_times": {"this_property": ["r²SCAN single point with electric field gradients (8 atoms, 2,250 k-points): 16 s on 16 vCPUs (AMD EPYC).", "r²SCAN single point with electric field gradients (8 atoms, 1,024 k-points): 32 s on 4 vCPUs (AMD EPYC).", "r²SCAN single point (8 atoms, 486 k-points): 29 s on 4 vCPUs (AMD EPYC).", "Together these used 8.3 vCPU-minutes."]}}